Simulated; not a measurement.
{"formula": "RbVBr3", "space_group": "P-3c1", "property": "magnetocrystalline anisotropy and orbital moments", "method": {"name": "r²SCAN with spin–orbit coupling, in the projected form, by second variation, without the spins' canting", "program": "dft", "known_error": "On insulators with first-row d³ or high-spin d⁵ ions in our tests, it missed the measured anisotropy by up to 0.35 meV per magnetic atom. On eight of those in the DFT code, second variation missed by up to 0.13 meV, which was half of that crystal's measured value, and gave the wrong sign for one with a tiny anisotropy. r²SCAN has no unique form for spins that can tilt. On 60 random magnets with small cells, in the DFT code but with older PAW data and coarser k-meshes, the spin–orbit part in its multicollinear form, which we trust less, differed from the projected form's by a median of 21%, and had the other sign for 6."}, "notes": ["These values belong to the calculated collinear order, which may well not be the real one, and another order would have others.", "In the calculated order, spins are opposed in all of the V1–V1 pairs at 3.14 Å and in all of the V2–V2 pairs at 3.14 Å. An element's sites are numbered as they come in the structure. The real crystal's pattern can be another.", "The anisotropy is for 0 K, and includes the dipolar energy. We haven't tested the orbital moments against measurements.", "The remaining notes are on the crystal's structure and ground state.", "In our tests on five chlorides and bromides, the gap in r²SCAN with a U was up to 1.5 eV too narrow.", "r²SCAN+U+rVV10 can choose the wrong magnetic order, or give one to a crystal that really has none."], "caution": "Some of these results are doubtful; see the notes after them.", "structure": {"cell": {"a": 12.775, "c": 6.285}, "sites": [["Rb", "6f", 0.3324, 0, 0.25], ["V", "2b", 0, 0, 0], ["V", "4d", "1/3", "2/3", 0.0387], ["Br", "6f", 0.8343, 0, 0.25], ["Br", "12g", 0.1675, 0.5012, 0.7892]], "relaxed_in": "r²SCAN+U+rVV10 (U = 1 eV on V)", "starting_structure": "a calculated one from the Materials Project"}, "values": {"anisotropy_constant_MJ_per_m3": -0.091, "anisotropy_energy_meV_per_magnetic_atom": -0.085, "easy_plane_at_right_angles_to": "c", "direction_is_clear_of_the_known_error": false, "orbital_moments_μB": {"spins along c": {"V1": -0.005, "V2": -0.005}, "spins along a": {"V1": -0.003, "V2": -0.003}}}, "ground_state": {"method": "r²SCAN+U+rVV10", "program": "dft", "energy_above_hull_meV_per_atom": 0, "magnetic_order": "antiferromagnetic"}, "notes_on_the_results": {"notes": ["Spin–orbit coupling is added to the collinear state by second variation. In r²SCAN the spin moments within atomic spheres are V1 ±2.50, V2 ±2.50 μB. This calculation leaves out the U, so its moments and gap differ from the ground state's. Without spin–orbit coupling, and on a rough k-mesh, the gap is about 2.5 eV.", "The spins come out lying in the plane at right angles to c. Along c they cost 0.085 meV per magnetic atom more, so K = −0.091 MJ/m³. In our tests on insulators semilocal functionals have missed by as much as this K, so which direction is easiest is in some doubt.", "In meV per magnetic atom, the energy along a less that along c is made of −0.048 from spin–orbit coupling in second variation and −0.036 from the dipolar fields between the atoms (without a sample's shape). Half the change in each element's spin–orbit energy is Rb +0.000, V −0.006, Br −0.041. That splits what two elements cause together equally between them, and would add up to the first part if second order were exact.", "Orbital moments are means over a site's atoms, projected on orthogonalised (Löwdin) atomic orbitals, in second variation, and positive where parallel to the atom's spin.", "The dipolar part is summed over the spin density of the run without spin–orbit coupling. It leaves out each atom's field on itself, taking an atom to be all the points that lie nearest to it. With touching spheres as the atoms, it would be −0.038 meV per magnetic atom, in place of −0.036.", "In its projected form, r²SCAN sees the spin density only along the direction that is being tested, so a tilt of the spins away from that direction has no exchange field. Symmetry lets the spins cant when they lie along some of these directions. The projected form leaves out the energy of that canting, which can exceed the whole anisotropy, and reverse its sign. Second variation in the multicollinear form, which includes canting but can also give an ion a false anisotropy, above all one of spin ½, would make the whole energy along a less that along c −0.084 meV per magnetic atom, in place of −0.085.", "The finest k-mesh has 128 points, with a smearing of 0.05 eV. The directions are compared by their free energies at that smearing. The PAW data and the cutoff, of 429 eV, are the defaults of the DFT code."]}, "run_times": {"this_property": ["r²SCAN single point (30 atoms, 16 k-points, spin-polarised): 27 s on 8 vCPUs (Intel Xeon).", "NumPy and SciPy, dipolar sum over the spin density: 39 s on 8 vCPUs (Intel Xeon).", "r²SCAN single point with force-theorem magnetic anisotropy, continued from the converged state, 3 runs (30 atoms, 16 k-points, spin-polarised): from 91 s to 4.6 min (128-point k-mesh for the non-self-consistent bands) on 8 vCPUs (Intel Xeon), summing to 9.2 min.", "Together these used 83 vCPU-minutes."]}}